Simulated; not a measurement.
{"material": "amorphous La₃₆Si₃₆B₂₈ oxynitride with 27% N", "family": "silicate glasses and oxynitrides", "design": {"base": "Si", "second": "B", "second_percent": 28, "third": "La", "third_percent": 36, "fourth": null, "fourth_percent": 0, "nitrogen": 27}, "nominal_atomic_percent": {"B": 11.29, "La": 14.52, "N": 16.11, "O": 43.57, "Si": 14.52}, "method": "One cell of this glass, which learned potentials quenched from the melt and DFT then relaxed. One cell's values scatter about the glass's. Springs kept the hot anions from pairing. So fast a quench leaves more disorder than a real glass has, and the composition may really crystallise or unmix. VASP then calculated the cells in r²SCAN+rVV10 at one k-point, without spin. A cell counts as relaxed if no force is over 0.15 eV/Å. A learned potential proposes how the ions follow a strain or a field, and directions in which it slides are pinned. That can leave one cell's modulus a fifth too high. The moduli are Voigt's averages, an upper bound. Neighbours are counted within 1.32 times the cation's usual distance to its three nearest anions, and their means are over the cations. The mean bond length averages each kind of bond's median. The formation energy is from the elements' crystals and molecules, whose runs had their own cutoff and k-meshes, with no correction. The electrons' responses are plain r²SCAN's. The spectrum is of independent electrons on a finer mesh, with the empty bands raised by HSE06's shift. Tauc's line is fitted where α is 30,000 to 200,000 per cm, and no gap is given where it ends well below the cells' lowest transitions. The index is at 633 nm, from ε∞ in a finite field, with that spectrum's dispersion.", "check_against_measurements": {"summary": "Against measurements on dense films and bulk glasses of oxides and oxynitrides, this method's mean error, and its root-mean-square error in a change, were: density 1% low and 5% (45 cases); Young's modulus 18% low and 21% (29 cases); index 1% high and 3% (34 cases); dielectric constant κ 3% low and 37% (76 cases); Tauc gap 13% low and 23% (31 cases, and 1 with no value). Over amorphous materials of all sorts, they were 1% high and 2% for 50 bond lengths, and 1% high and 13% for 53 coordination numbers. No formation energy or thermal conductivity was compared.", "properties": {"density": {"bar": "met", "least_change_taken_as_resolved": "12%"}, "Young's modulus": {"bar": "missed, with an error in a change of 21% (23% among films), against a bar of 11% and 64% for predicting no change", "least_change_taken_as_resolved": "26%"}, "refractive index": {"bar": "missed, with an error in a change of 4.1% among films, against a bar of 3.5% and 19% for predicting no change", "least_change_taken_as_resolved": "7%"}, "dielectric constant κ": {"bar": "missed, with an error in a change of 37% (45% among films), against a bar of 15% and 90% for predicting no change", "least_change_taken_as_resolved": "57%"}, "Tauc gap": {"bar": "missed, with an error in a change of 23%, against a bar of 9% and 39% for predicting no change", "least_change_taken_as_resolved": "26%"}, "mean bond length": {"bar": "missed, with an error in a change of 2.7% among films, against a bar of 2% and 22% for predicting no change", "least_change_taken_as_resolved": "4%"}, "mean coordination number": {"bar": "missed, with an error in a change of 13% (15% among films), against a bar of 10% and 69% for predicting no change", "least_change_taken_as_resolved": "17%"}}}, "atoms_in_the_cell": {"B": 11, "La": 15, "N": 16, "O": 43, "Si": 14}, "density_g_per_cm3": 4.442, "youngs_modulus_gpa": 91.068, "mean_coordination": 5.1, "mean_bond_length_angstrom": 2.134, "formation_energy_ev_per_atom": -2.696, "static_dielectric_constant": 15.226, "refractive_index": 1.916, "tauc_gap_ev": 4.628, "bulk_modulus_gpa": 81.777, "shear_modulus_gpa": 34.642, "electronic_dielectric_constant": 3.575, "hse06_gap_between_levels_at_gamma_ev": 4.33, "failures": [], "structure_from_the_learned_potential": {"cubic_cell_side_angstrom": 10.99, "positions_angstrom": {"B": [[8.645, 2.244, 8.017], [10.95, 7.865, 4.307], [1.475, 3.914, 9.751], [6.228, 2.339, 0.039], [5.496, 1.03, 8.87], [8.063, 1.815, 3.26], [0.197, 6.087, 9.328], [6.169, 9.201, 4.771], [9.94, 8.038, 8.199], [3.984, 1.681, 0.9], [3.448, 2.216, 9.47]], "La": [[6.415, 3.845, 5.49], [2.902, 3.307, 3.966], [7.889, 10.323, 9.5], [1.419, 8.84, 6.742], [0.739, 5.621, 1.874], [3.94, 9.629, 9.822], [5.504, 0.589, 3.265], [10.686, 4.191, 6.508], [9.136, 10.91, 5.845], [3.54, 5.179, 7.976], [8.887, 7.49, 0.428], [9.351, 3.518, 10.795], [1.218, 1.229, 0.612], [5.971, 5.065, 1.813], [8.193, 7.088, 5.19]], "N": [[4.798, 0.871, 5.847], [3.437, 1.34, 10.634], [5.32, 9.098, 5.962], [8.499, 0.872, 7.77], [10.623, 0.437, 2.718], [3.156, 7.133, 6.016], [4.635, 7.511, 8.171], [5.695, 10.728, 8.349], [4.425, 1.918, 8.425], [10.875, 2.062, 5.104], [5.649, 9.226, 3.459], [2.575, 3.285, 9.189], [9.133, 2.777, 2.952], [0.483, 9.167, 4.439], [4.864, 6.201, 10.532], [7.803, 0.722, 2.408]], "O": [[10.758, 6.117, 10.567], [10.143, 4.838, 4.296], [1.83, 0.414, 4.324], [6.956, 7.347, 1.858], [0.84, 2.936, 2.608], [6.305, 1.419, 9.988], [2.325, 1.954, 6.387], [8.415, 5.286, 6.81], [8.892, 9.786, 0.856], [2.833, 5.353, 1.025], [6.223, 5.447, 8.387], [7.001, 7.858, 9.668], [9.886, 7.44, 3.616], [7.581, 5.003, 3.719], [8.532, 5.271, 9.532], [7.509, 3.192, 7.933], [5.846, 6.452, 5.772], [1.478, 9.978, 10.559], [0.485, 10.977, 6.673], [0.6, 6.921, 5.235], [0.294, 7.964, 1.275], [3.335, 1.531, 2.093], [0.757, 3.561, 10.854], [2.723, 7.942, 0.294], [5.329, 9.412, 0.786], [9.698, 1.169, 0.304], [10.89, 6.936, 8.244], [9.65, 8.486, 6.939], [7.538, 9.349, 5.018], [5.047, 3.755, 3.527], [7.01, 3.403, 0.206], [9.815, 2.923, 8.367], [2.323, 5.605, 3.684], [7.348, 1.923, 4.44], [9.264, 5.138, 1.718], [1.079, 5.064, 8.932], [5.3, 2.143, 1.058], [9.605, 8.636, 9.339], [1.882, 4.798, 6.063], [4.476, 7.152, 2.031], [3.287, 10.093, 7.459], [1.812, 9.937, 2.081], [4.26, 3.55, 6.286]], "Si": [[0.897, 10.372, 3.388], [5.781, 6.874, 9.263], [10.661, 2.106, 3.402], [5.668, 8.378, 2.006], [1.139, 1.071, 5.699], [3.961, 1.998, 6.761], [1.458, 8.921, 0.794], [3.702, 6.646, 0.648], [9.187, 0.214, 1.566], [4.796, 10.449, 6.848], [9.035, 4.474, 3.204], [2.095, 6.171, 5.177], [7.728, 4.834, 8.239], [4.781, 7.539, 6.435]]}}, "structure_relaxed_by_dft": {"cubic_cell_side_angstrom": 10.945, "positions_angstrom": {"B": [[8.656, 2.303, 7.913], [10.707, 7.842, 4.476], [1.471, 3.861, 9.603], [6.236, 2.414, 10.896], [5.486, 1.018, 8.845], [8.056, 1.876, 3.172], [0.205, 6.071, 9.222], [6.05, 9.261, 4.814], [9.801, 7.972, 8.155], [3.999, 1.729, 0.821], [3.449, 2.194, 9.334]], "La": [[6.487, 3.801, 5.452], [2.995, 3.542, 3.736], [7.921, 10.312, 9.383], [1.338, 8.88, 6.815], [0.797, 5.551, 1.755], [3.971, 9.387, 9.868], [5.514, 0.56, 3.204], [10.676, 4.351, 6.349], [9.092, 0.056, 5.711], [3.586, 5.022, 7.807], [8.839, 7.482, 0.436], [9.392, 3.504, 10.641], [1.276, 1.124, 0.643], [6.146, 4.981, 1.776], [7.815, 7.251, 5.309]], "N": [[4.835, 0.712, 5.809], [3.417, 1.365, 10.532], [5.434, 8.929, 6.098], [8.491, 0.932, 7.716], [10.521, 0.435, 2.726], [3.021, 7.254, 6.033], [4.515, 7.396, 8.234], [5.65, 10.63, 8.415], [4.469, 1.931, 8.318], [10.862, 2.146, 5.053], [5.46, 9.133, 3.557], [2.561, 3.248, 9.012], [9.136, 2.84, 2.902], [0.322, 9.138, 4.518], [4.841, 6.128, 10.61], [7.734, 0.855, 2.252]], "O": [[10.826, 6.163, 10.494], [10.464, 4.846, 3.927], [1.769, 0.371, 4.31], [6.942, 7.369, 1.928], [0.925, 2.847, 2.497], [6.319, 1.426, 9.932], [2.378, 1.937, 6.317], [8.337, 5.328, 6.73], [8.809, 9.793, 0.81], [3.074, 4.959, 1.318], [6.21, 5.409, 8.442], [6.881, 7.844, 9.682], [9.557, 7.439, 3.925], [7.715, 5.055, 3.814], [8.597, 5.342, 9.444], [7.509, 3.232, 7.92], [5.58, 6.241, 5.865], [1.568, 9.692, 10.587], [0.476, 0.076, 6.676], [0.486, 6.896, 5.336], [0.13, 7.909, 1.442], [3.42, 1.484, 2.045], [0.819, 3.522, 10.751], [2.528, 7.517, 0.598], [5.157, 9.319, 0.927], [9.746, 1.176, 0.245], [10.785, 6.899, 8.138], [9.36, 8.432, 6.944], [7.367, 9.696, 4.918], [5.208, 3.698, 3.452], [7.084, 3.439, 0.088], [9.835, 3.017, 8.167], [2.261, 5.865, 3.605], [7.422, 1.891, 4.412], [9.154, 5.176, 1.603], [1.049, 5.02, 8.789], [5.253, 2.358, 0.926], [9.579, 8.587, 9.32], [1.962, 4.801, 5.888], [4.513, 6.969, 2.177], [3.293, 9.962, 7.47], [1.743, 9.803, 2.157], [4.313, 3.442, 6.089]], "Si": [[0.798, 10.287, 3.429], [5.702, 6.79, 9.311], [10.659, 2.141, 3.351], [5.578, 8.281, 2.122], [1.143, 1.127, 5.659], [4.006, 1.914, 6.634], [1.407, 8.718, 0.93], [3.716, 6.382, 0.855], [9.138, 0.265, 1.508], [4.818, 10.325, 6.905], [9.107, 4.549, 3.132], [2.03, 6.278, 5.137], [7.73, 4.873, 8.197], [4.646, 7.469, 6.499]]}}, "run_times": ["melt and quench on the learned potential PET-MAD-S 1.6 (with VASP's single points, to correct its pressure), 6 runs (99 to 104 atoms): 6,737 to 10,168 s each on 4 vCPUs (AMD EPYC).", "r²SCAN+rVV10 relaxation in VASP, 6 runs (99 to 104 atoms): 853 to 2,289 s each on 16 vCPUs (AMD EPYC, Intel Xeon).", "r²SCAN response to a field in VASP, 4 runs (99 to 104 atoms): 2,055 to 4,153 s each on 16 vCPUs (AMD EPYC).", "r²SCAN+rVV10 force constants in VASP, 4 runs (99 to 104 atoms): 602 to 1,237 s each on 16 vCPUs (AMD EPYC, Intel Xeon).", "r²SCAN+rVV10 elastic constants in VASP, 6 runs (99 to 104 atoms): 1,343 to 2,002 s each on 16 vCPUs (AMD EPYC, Intel Xeon).", "HSE06 levels in VASP, 4 runs (99 to 104 atoms): 208 to 329 s each on 16 vCPUs (AMD EPYC, Intel Xeon).", "r²SCAN optical spectrum in VASP, 4 runs (99 to 104 atoms): 858 to 1,428 s each on 16 vCPUs (AMD EPYC).", "r²SCAN response to a field in VASP (again, by damped steps, as the Born charges had missed their sum rule) (104 atoms): 3,001 s on 16 vCPUs (AMD EPYC)."]}